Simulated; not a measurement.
{"formula": "Mg2Cu2In", "space_group": "P4/mbm", "property": "relaxed structure and formation energy", "method": {"name": "r²SCAN", "program": "dft", "known_error": "On alloys and other crystals with few anions or none in our tests, it missed measured formation enthalpies by 0.05 eV per atom and volumes by 1.5% on average. Its competing phases and elements may have used any of our builds. Put on one zero, their energies agreed within 0.13 meV per atom in nine of ten, but about one magnetic run in fifty ended in another state."}, "notes": ["A learned potential took the relaxation's first steps, and DFT finished it. No distortion of lower symmetry was looked for, except any that an order of spins or orbitals brings, so the crystal may be unstable against one.", "The hull is built from a list of measured and predicted phases of these elements, in the same method. Most of those were relaxed by a learned potential and then loosely by DFT, which in a few left the potential's cell as it was.", "In our tests the cohesive energies of 22 transition metals missed by 0.4 eV per atom on average, and a compound carries its elements' errors in proportion.", "The states at the Fermi level are averaged over about 0.1 eV.", "The formation energy is relative to hcp Mg, fcc Cu and tetragonal In.", "Our list of phases has no other structure of this formula, so none was compared."], "structure": {"cell": {"a": 6.995, "c": 3.509}, "sites": [["Mg", "4g", 0.1631, 0.6631, 0], ["Cu", "4h", 0.3726, 0.8726, 0.5], ["In", "2b", 0, 0, 0.5]], "relaxed_in": "r²SCAN", "before_relaxation": {"source": "a calculated one from the Alexandria database", "space_group": "P4/mbm", "cell": {"a": 7.099, "c": 3.518}, "sites": [["Mg", "4g", 0.163, 0.663, 0], ["Cu", "4h", 0.3729, 0.8729, 0.5], ["In", "2b", 0, 0, 0.5]]}}, "values": {"formation_energy_eV_per_atom": -0.096, "energy_above_hull_meV_per_atom": 36, "cohesive_energy_eV_per_atom": 2.82, "band_gap_eV": 0.0, "states_at_fermi_level_per_eV_per_atom": 0.24, "unenhanced_sommerfeld_coefficient_mJ_per_K2_per_mol_of_atoms": 0.57, "density_g_per_cm3": 5.62, "volume_Å3_per_atom": 17.17, "magnetic_order": "none", "dimensions_of_bonding": 3, "is_polar": false, "nearest_neighbours_Å": {"Cu–Cu": 2.52, "Mg–Cu": 2.7, "Cu–In": 2.75}, "neighbours": {"Mg": "6 Cu (4 at 2.70 and 2 at 2.72 Å) and 4 In at 3.15 Å", "Cu": "1 Cu at 2.52 Å, 6 Mg (4 at 2.70 and 2 at 2.72 Å) and 2 In at 2.75 Å", "In": "4 Cu at 2.75 Å, 8 Mg at 3.15 Å and 2 In at 3.51 Å"}, "shortest_distances_of_other_pairs_Å": {"Mg–Mg": 3.23}, "lowest_mixture_of_other_formulas": [{"formula": "Mg2Cu3In", "space_group": "P6_3/mmc", "share_of_atoms": 0.8, "formation_energy_eV_per_atom": -0.133, "structure_is_by_analogy": true}, {"formula": "Mg2In", "space_group": "P-62m", "share_of_atoms": 0.2, "formation_energy_eV_per_atom": -0.13, "structure_is_from": "the Materials Project"}], "energy_above_that_mixture_meV_per_atom": 36}, "notes_on_the_results": {"notes": ["The relaxed crystal is itself among the listed phases, one from Alexandria.", "No lower state came from starting with parallel spins."]}, "run_times": {"relaxation_and_ground_state": ["The learned potential PET-MAD, first guess at the structure, which DFT may not use (10 atoms): 19 s on 4 vCPUs (AMD EPYC).", "r²SCAN single point, 5 runs (10 atoms): from 8 s (180 k-points, light settings) to 15 s (504 k-points) on 4 vCPUs (AMD EPYC), summing to 58 s.", "r²SCAN relaxation (10 atoms, 216 k-points, 5 steps): 20 s on 4 vCPUs (AMD EPYC).", "r²SCAN relaxation (10 atoms, 504 k-points, 4 steps): 10 s on 16 vCPUs (AMD EPYC).", "r²SCAN single point with band energies (10 atoms, 252 k-points, bands at 148 k-points): 10 s on 16 vCPUs (AMD EPYC).", "Together these used 12 vCPU-minutes."]}}